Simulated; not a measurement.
{"formula": "Sr2CrTaO6", "space_group": "I4/m", "property": "altermagnetism and spin splitting", "method": {"name": "r²SCAN+U (U = 1 eV on Cr)", "program": "dft", "known_error": "Its classing of a given order agreed with a second analysis for all 137 antiferromagnets in our tests, so it is as sure as the calculated order and structure."}, "notes": ["These values belong to the calculated collinear order, which may well not be the real one, and another order would have others.", "The values leave out spin–orbit coupling.", "The remaining notes are on the crystal's structure and ground state.", "In our tests on oxides, the gap in r²SCAN with a U missed measured ones by 0.5 eV on average, and was about as often too wide as too narrow.", "r²SCAN+U can choose the wrong magnetic order, or give one to a crystal that really has none."], "values": {"is_altermagnet": false, "largest_spin_moment_within_a_sphere_μB": 2.38}, "structure": {"cell": {"a": 5.565, "c": 7.92}, "sites": [["Sr", "4d", 0, 0.5, 0.25], ["Cr", "2a", 0, 0, 0], ["Ta", "2b", 0, 0, 0.5], ["O", "4e", 0, 0, 0.2502], ["O", "8h", 0.223, 0.2774, 0]], "relaxed_in": "r²SCAN+U (U = 1 eV on Cr)", "starting_structure": "a calculated one from the Alexandria database"}, "ground_state": {"method": "r²SCAN+U", "program": "dft", "energy_above_hull_meV_per_atom": 0, "magnetic_order": "antiferromagnetic"}, "notes_on_the_results": {"notes": ["In the calculated order, spins are parallel out to 5.56 Å, and opposed in all of the Cr–Cr pairs at 5.58 Å and in none at 7.87 Å. The real crystal's pattern can be another.", "It isn't an altermagnet, since a translation takes one spin's atoms to the other's, which makes the two spins' bands the same at every k-point. None of the orders that were searched is one.", "The remaining notes are on the crystal's structure and ground state.", "The crystal's relaxation began in space group P2_1/c with 20 atoms in the primitive cell, and ended within 0.03 Å of the higher symmetry of space group I4/m."]}}